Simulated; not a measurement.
{"formula": "La3As2Te", "space_group": "P-3m1", "property": "electron–phonon coupling and superconductivity", "method": {"name": "Harmonic phonons and their coupling to the electrons by linear response in r²SCAN, without spin–orbit coupling, and then the isotropic Eliashberg equations, with an assumed μ* of 0.13, the conventional value (arXiv:cond-mat/9604124), which we take at the phonons' root mean square energy", "program": "dft", "known_error": "In our tests on 39 superconductors it gave 0.3 to 5.5 times the measured transition temperature, and typically 1.3 times, on 20 its λ was typically 1.5 times the value inferred from experiment, and a few metals that hardly superconduct, or don't, got transitions of up to 12 K."}, "notes": ["The mesh of phonons stands for a supercell 11 Å wide. The electrons' smearing of 0.4 eV, with which the phonons were calculated, can hide a weak charge-density wave. For the sums over the Fermi surface, the phonons and their coupling were interpolated onto a much denser mesh.", "A transition temperature of zero means that none was found down to 0.1 K."], "caution": "Some of these results are doubtful; see the notes after them.", "values": {"electron_phonon_coupling_lambda": 0.16, "lambda_by_the_element_that_moves": {"La": 0.08, "As": 0.05, "Te": 0.03}, "three_lowest_branches_share_of_lambda_percent": 9, "most_strongly_coupled_share_of_the_zone_that_gives_half_of_lambda_percent": 43, "superconducting_temperature_K": 0.0, "superconducting_temperature_at_other_mu_star_K": {"0.10": 0, "0.16": 0}, "superconducting_temperature_anisotropic_K": 0.0, "sommerfeld_coefficient_with_phonon_enhancement_mJ_per_K2_per_mol_of_formula_units": 4.6, "states_of_both_spins_at_fermi_level_per_eV_per_atom": 0.28, "plasma_energy_eV": 3.0, "root_mean_square_fermi_speed_1e6_m_per_s": 0.62, "coupling_weighted_logarithmic_mean_phonon_energy_meV": 15, "coupling_weighted_root_mean_square_phonon_energy_meV": 16, "lambda_times_mean_square_phonon_energy_meV2": 40, "phonon_energy_below_which_half_of_lambda_lies_meV": 15, "highest_phonon_energy_meV": 21}, "structure": {"cell": {"a": 4.409, "c": 10.979}, "sites": [["La", "1a", 0, 0, 0], ["La", "2d", "1/3", "2/3", 0.3095], ["As", "2d", "1/3", "2/3", 0.8377], ["Te", "1b", 0, 0, 0.5]], "relaxed_in": "r²SCAN+rVV10", "starting_structure": "a calculated one from the Open Quantum Materials Database"}, "ground_state": {"method": "r²SCAN+rVV10", "program": "dft", "energy_above_hull_meV_per_atom": 0, "magnetic_order": "none"}, "notes_on_the_results": {"notes": ["The values aren't for the structure given, but for the one to which it relaxes again in r²SCAN without dispersion forces, where its volume is 1.3% larger.", "With an eighth of the points on the mesh for the Fermi surface, λ comes out within 1%. The full mesh's density of states is within 3% of the converged one. The phonons' own mesh wasn't refined. The phonons were calculated directly at none of the wavevectors that would double the primitive cell, so an instability there could be missed."]}, "run_times": {"this_property": ["r²SCAN single point, 2 runs (6 atoms): 8 s (75 k-points) and 25 s (605 k-points) on 4 vCPUs (Intel Xeon).", "r²SCAN relaxation (6 atoms, 243 k-points, 4 steps): 17 s on 4 vCPUs (Intel Xeon).", "r²SCAN DFPT electron–phonon coupling with its ground state, Boltzmann resistivity and Eliashberg equations (6 atoms, 243 k-points, 9-point q-mesh, 4,608-point fine k- and q-mesh): 26 min on 60 vCPUs (Intel Xeon).", "Together these used 26 vCPU-hours."]}}